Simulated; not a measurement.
{"formula": "C20H26FNO2", "space_group": "P1", "property": "orbital make-up of the electronic states", "method": {"name": "r²SCAN+rVV10, with Löwdin's projections of the states", "program": "our DFT code", "known_error": "In our tests on 61 crystals, our DFT code and VASP agreed within 0.05 eV on a centre and 1 point on a share nine times in ten, but another choice of orbitals often changes a share by 10 to 60% of itself, and typically moves a centre by 0.1 eV, or by 0.3 for an early metal's d and 0.7 for a metal's p."}, "notes": ["Our DFT code projects the states on free atoms' orbitals, made orthogonal by Löwdin's method, and our own script averages over energy, so counts and shares are approximate.", "A shell's centre is the mean energy of the middle 80% of its filled states, over all its element's atoms, and its marks are the means around their 10% and 90% points. Its count includes its share of the bonds, so a formally empty shell has one too.", "What a shell has below the lowest energy that is counted, as in the 2s bands of N, O and F, is left out, so its count can be short.", "Energies are from the valence-band top, and states are counted down to −12 eV. A shell may have gaps between its marks, so its centre is a mean and needn't be a level. Weight in a distant band can pull a mark far out, and the centre too.", "The shares of the highest filled and the lowest empty state are means over any states that are degenerate with them. Those within 0.3 eV can differ, since a flatter band nearby can outweigh that state.", "The rest of the states lies in shells that aren't named, such as most elements' outer s, or in no orbital, as between the atoms.", "The remaining notes are on the crystal's structure and ground state.", "In a crystal of molecules, the gap in r²SCAN+rVV10 was typically 35 to 45% narrower than by G₀W₀ in our tests."], "structure": {"cell": {"a": 6.221, "b": 8.515, "c": 9.247, "alpha": 111.9, "beta": 103.56, "gamma": 96.55}, "sites": [["C", "1a", 0, 0, 0], ["C", "1a", 0.0094, 0.4787, 0.9055], ["C", "1a", 0.0003, 0.044, 0.2839], ["C", "1a", 0.0508, 0.2928, 0.8679], ["C", "1a", 0.2824, 0.807, 0.5277], ["C", "1a", 0.4408, 0.41, 0.2796], ["C", "1a", 0.4894, 0.4005, 0.555], ["C", "1a", 0.5105, 0.9368, 0.6158], ["C", "1a", 0.5091, 0.9635, 0.899], ["C", "1a", 0.5851, 0.4331, 0.4439], ["C", "1a", 0.6226, 0.4208, 0.707], ["C", "1a", 0.6513, 0.92, 0.4982], ["C", "1a", 0.6345, 0.9144, 0.7697], ["C", "1a", 0.6323, 0.9523, 0.0569], ["C", "1a", 0.8207, 0.4903, 0.4906], ["C", "1a", 0.857, 0.4745, 0.7494], ["C", "1a", 0.8814, 0.0122, 0.8428], ["C", "1a", 0.8763, 0.059, 0.1286], ["C", "1a", 0.9123, 0.5345, 0.0415], ["C", "1a", 0.9563, 0.5104, 0.6416], ["H", "1a", 0.0093, 0.8639, 0.9699], ["H", "1a", -0.0309, 0.9086, 0.267], ["H", "1a", 0.1386, 0.5546, 0.6763], ["H", "1a", 0.1836, 0.0915, 0.3174], ["H", "1a", 0.1749, 0.0751, 0.047], ["H", "1a", 0.2001, 0.815, 0.4137], ["H", "1a", 0.1654, 0.8293, 0.6009], ["H", "1a", 0.2612, 0.3678, 0.2637], ["H", "1a", 0.3053, 0.6742, 0.498], ["H", "1a", 0.307, 0.3578, 0.5224], ["H", "1a", 0.3395, 0.879, 0.8483], ["H", "1a", 0.4875, 0.3141, 0.1816], ["H", "1a", 0.4774, 0.0677, 0.6563], ["H", "1a", 0.4659, 0.5306, 0.2631], ["H", "1a", 0.485, 0.0955, 0.9245], ["H", "1a", 0.5425, 0.3934, 0.7899], ["H", "1a", 0.5516, 0.924, 0.3859], ["H", "1a", 0.5395, 0.9958, 0.1466], ["H", "1a", 0.6421, 0.7768, 0.7326], ["H", "1a", 0.707, 0.7973, 0.464], ["H", "1a", 0.6354, 0.8167, 0.0342], ["H", "1a", 0.8026, 0.025, 0.5498], ["H", "1a", 0.8978, 0.5202, 0.4074], ["H", "1a", 0.8717, 0.1958, 0.1571], ["H", "1a", 0.9424, 0.1177, 0.3866], ["H", "1a", 0.9758, 0.9721, 0.7547], ["O", "1a", 0.2112, 0.2499, 0.8251], ["O", "1a", 0.8814, 0.1974, 0.8816], ["N", "1a", 0.8381, 0.5785, 0.1496], ["F", "1a", 0.218, 0.5895, 0.9534]], "relaxed_in": "r²SCAN+rVV10", "starting_structure": "a measured one from the Crystallography Open Database"}, "values": {"filled_shells": {"C 2p": {"electrons_per_atom": 2.9, "centre_eV": -3.93, "lower_mark_eV": -8.7, "upper_mark_eV": -0.9}, "H 1s": {"electrons_per_atom": 0.7, "centre_eV": -4.3, "lower_mark_eV": -9.9, "upper_mark_eV": -1.3}, "O 2p": {"electrons_per_atom": 4.4, "centre_eV": -3.83, "lower_mark_eV": -8.1, "upper_mark_eV": -1.0}, "N 2p": {"electrons_per_atom": 3.4, "centre_eV": -3.06, "lower_mark_eV": -4.0, "upper_mark_eV": -2.1}, "F 2p": {"electrons_per_atom": 5.2, "centre_eV": -5.13, "lower_mark_eV": -8.3, "upper_mark_eV": -3.0}}, "shares_within_0.3_eV_of_the_valence_band_top_percent": {"C 2p": 85, "O 2p": 8, "H 1s": 5, "the rest": 2}, "shares_within_0.3_eV_of_the_conduction_band_bottom_percent": {"C 2p": 66, "O 2p": 15, "N 2p": 5, "F 2p": 3, "H 1s": 3, "the rest": 8}, "shares_of_the_highest_filled_state_percent": {"C 2p": 84, "O 2p": 8, "H 1s": 6, "the rest": 2}, "shares_of_the_lowest_empty_state_percent": {"C 2p": 66, "O 2p": 14, "N 2p": 6, "F 2p": 3, "H 1s": 3, "the rest": 9}}, "ground_state": {"method": "r²SCAN+rVV10", "program": "our DFT code", "energy_above_hull_meV_per_atom": 165, "magnetic_order": "none"}, "notes_on_the_results": {"notes": ["The remaining notes are on the crystal's structure and ground state.", "Its volume ends 8% smaller than in the measured structure from which it began. The calculation leaves out thermal and zero-point expansion."]}, "run_times": {"this_property": ["Our DFT code, r²SCAN+rVV10 single point with density of states (50 atoms, 60 k-points, 560-point k-mesh for the density of states): 3.0 min on 16 vCPUs (AMD EPYC)."]}}